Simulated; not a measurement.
{"formula": "Cm6TeO12", "space_group": "R-3", "property": "relaxed structure and formation energy", "method": {"name": "r²SCAN", "program": "dft", "known_error": "On compounds of Pa to Cm in our tests, with or without rVV10, it missed over 50 measured formation enthalpies by 0.07 to 0.08 eV per atom and 147 volumes by 2.2% on average."}, "notes": ["DFT took every step of the relaxation. No distortion of lower symmetry was looked for, except any that an order of spins or orbitals brings, so the crystal may be unstable against one.", "The values with spin–orbit coupling rest on a further run, with no atom moved and the spins started along c. All the others leave it out. With Pa to Cm we haven't tested the coupling's effect on the formation energy against measurement, and it can differ much between functionals and between programs.", "The hull is built from a list of measured and predicted phases of these elements, in the same method. Most of those were relaxed by a learned potential and then loosely by DFT, which in a few left the potential's cell as it was.", "In our tests the cohesive energies of Th to Cm missed by up to 1 eV per atom.", "The density takes Cm's mass number as 247.", "A label such as O1 counts that element's sites, in the structure's order.", "Our list of phases has no other structure of this formula, so none was compared.", "Nearly all the compounds of Cm from which the hull is built are copies of like elements' compounds, so a missing competing phase is likelier than usual.", "Curium has no stable isotope, so this crystal is radioactive.", "Its gap is called direct or indirect in the zone of the magnetic cell, which is twice as large as the crystal's primitive cell and folds its bands.", "The gap in r²SCAN is typically 20 to 30% too narrow, by our tests.", "With spin–orbit coupling a gap in r²SCAN is usually too narrow, so it needn't be nearer the real one than the gap without.", "r²SCAN can choose the wrong magnetic order, or give one to a crystal that really has none."], "caution": "Some of these results are doubtful; see the notes after them.", "values": {"formation_energy_eV_per_atom": -3.11, "energy_above_hull_meV_per_atom": 0, "cohesive_energy_eV_per_atom": 6.22, "band_gap_eV": 1.82, "gap_is_direct": false, "least_direct_gap_eV": 1.89, "density_g_per_cm3": 10.54, "volume_Å3_per_atom": 14.94, "magnetic_order": "antiferromagnetic", "kind_of_order_is_decided_in_this_method": true, "net_moment_μB_per_formula_unit": 0.0, "formation_energy_with_spin_orbit_eV_per_atom": -3.086, "band_gap_with_spin_orbit_eV": 1.46, "dimensions_of_bonding": 3, "is_polar": false, "nearest_neighbours_Å": {"Te–O": 1.96, "Cm–O": 2.28}, "neighbours": {"Cm": "7 O at 2.28 to 2.73 Å", "Te": "6 O at 1.96 Å [TeO₆ octahedron, angles 86 to 94°]", "O1": "4 Cm at 2.28 to 2.35 Å", "O2": "1 Te at 1.96 Å and 3 Cm (1 at 2.48, 1 at 2.54 and 1 at 2.73 Å)"}, "shortest_distances_of_other_pairs_Å": {"Cm–Cm": 3.68}, "lowest_mixture_of_other_formulas": [{"formula": "Cm2O3", "space_group": "Ia-3", "share_of_atoms": 0.526, "formation_energy_eV_per_atom": -3.499, "structure_is_by_analogy": true}, {"formula": "Cm2TeO6", "space_group": "P2_12_12_1", "share_of_atoms": 0.474, "formation_energy_eV_per_atom": -2.602, "structure_is_by_analogy": true}], "energy_above_that_mixture_meV_per_atom": -36}, "structure": {"cell": {"a": 10.102, "c": 9.637}, "sites": [["Cm", "18f", 0.0456, 0.2554, 0.6456], ["Te", "3a", 0, 0, 0], ["O", "18f", 0.0364, 0.225, 0.4029], ["O", "18f", 0.0404, 0.1801, 0.8909]], "relaxed_in": "r²SCAN", "before_relaxation": {"source": "a guess, made by putting other elements into another crystal's structure, with its cell estimated from like compounds, by learned potentials and a fit to DFT's volumes", "space_group": "R-3", "cell": {"a": 10.067, "c": 9.629}, "sites": [["Cm", "18f", 0.0432, 0.254, 0.6443], ["Te", "3a", 0, 0, 0], ["O", "18f", 0.0343, 0.2255, 0.4029], ["O", "18f", 0.0399, 0.1825, 0.8905]]}}, "notes_on_the_results": {"notes": ["Through its 7 O, Cm shares edges with 8 Cm and 1 Te, and corners with 2 Cm and 1 Te. Through its 6 O, Te shares edges with 6 Cm, and corners with 6 Cm.", "The formation energy is relative to antiferromagnetic distorted double hcp Cm, trigonal Te and O₂ molecules.", "The relaxed crystal is itself among the listed phases, one built by analogy with a form of Y₆TeO₁₂.", "Its band edges weren't searched for again with spin–orbit coupling, so its gap with that may be too wide."]}, "run_times": {"relaxation_and_ground_state": ["r²SCAN single point, 4 runs (19 atoms, spin-polarised): from 19 s (54 k-points, light settings) to 58 s (54 k-points) on 4 vCPUs, summing to 2.0 min.", "r²SCAN single point, 15 runs (spin-polarised): from 26 s (19 atoms, 54 k-points, light settings) to 1.7 min (38 atoms, 72 k-points) on 16 vCPUs, summing to 13 min.", "r²SCAN relaxation (19 atoms, 54 k-points, spin-polarised, 8 steps): 1.7 min on 16 vCPUs (Intel Xeon).", "r²SCAN single point with band energies, 3 runs (38 atoms, spin-polarised): from 64 s (12 k-points, bands at 15 k-points) to 3.8 min (72 k-points, bands at 52 k-points) on 16 vCPUs (Intel Xeon), summing to 8.7 min.", "r²SCAN+SOC single point with band energies (38 atoms, 12 k-points, bands at 15 k-points): 11 min on 16 vCPUs (Intel Xeon).", "Together these used 9.1 vCPU-hours."]}}